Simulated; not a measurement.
{"formula": "Ba2MnPd3Sb4", "space_group": "P-4m2", "property": "surface energy and work function", "of": {"face": "(0 0 1)", "terminations": ["Ba, with Sb at 1.32 Å beneath it as cut", "Pd, with 2 Sb at 1.34 Å beneath it as cut"]}, "method": {"name": "r²SCAN+rVV10 on a slab", "program": "dft", "known_error": "In our r²SCAN tests on four faces of Fe and Ni, work functions were 0.25 to 1.0 eV too low, and Fe's mean surface energy matched measurement; other magnets' are untested."}, "notes": ["The slab was started in the crystal's magnetic order, and no other was tried at the face.", "The surface stress is rough: in our test on one face of a metal, it went from 0.8 to 1.9 N/m with the mesh and the thickness.", "The moments are sizes, for each element's outermost atoms, however deep those lie. Each is within a sphere whose radius is about 0.4 of its atom's shortest bond, so a change in that bond at the face changes the value by that alone.", "The cut breaks 18.0 Ba–Pd (3.62 Å), 18.0 Ba–Sb (3.63 Å) and 4.5 Pd–Sb (2.74 Å) bonds per nm², for the two new faces together.", "The slab's two sides differ, so its energy and stress are their means, and any pair of numbers is in the order of the terminations.", "The slab is bare and stoichiometric. A learned potential (PET-OMat) chose its cut and starting positions, from which r²SCAN+rVV10 relaxed it, with its middle held. A reconstruction may have been missed, and no other thickness was tried.", "The values leave out spin–orbit coupling.", "The remaining notes are on the crystal's structure and ground state.", "r²SCAN+rVV10 can give a metal moments that are too large, or that the real one lacks, and can choose the wrong order."], "caution": "The crystal's structure or ground state is in some doubt; see the notes after the results.", "values": {"mean_surface_energy_J_per_m2": 1.03, "work_function_eV": [2.07, 4.61], "mean_tensile_surface_stress_averaged_over_directions_N_per_m": 0.3, "outer_atoms_move_out_from_slab_middle_A": [{"Ba": -0.22}, {"Pd": -0.17}], "moment_within_spheres_of_topmost_atoms_μB": [{"Mn": 4.17}, {"Mn": 4.13}], "their_moment_within_spheres_in_the_crystal_μB": [{"Mn": 4.13}, {"Mn": 4.13}]}, "structure": {"cell": {"a": 4.713, "c": 11.041}, "sites": [["Ba", "2g", 0, 0.5, 0.2501], ["Mn", "1a", 0, 0, 0], ["Pd", "1b", 0.5, 0.5, 0], ["Pd", "2g", 0, 0.5, 0.6214], ["Sb", "1c", 0.5, 0.5, 0.5], ["Sb", "1d", 0, 0, 0.5], ["Sb", "2g", 0, 0.5, 0.8694]], "relaxed_in": "r²SCAN+rVV10", "starting_structure": "a calculated one from the Alexandria database", "slab": {"atoms": 20, "thickness_A": 22.1, "surface_cell": {"a": 4.71, "b": 4.71, "gamma": 90.0}}}, "ground_state": {"method": "r²SCAN+rVV10", "program": "dft", "energy_above_hull_meV_per_atom": 0, "magnetic_order": "antiferromagnetic", "kind_of_order_is_decided_in_this_method": false}, "notes_on_the_results": {"notes": ["Another cut of this face gives 1.06 J/m², as the mean of its two sides.", "The remaining notes are on the crystal's structure and ground state.", "The magnetic order is undecided, since the lowest states are too close to rank with confidence."]}, "run_times": {"this_property": ["The learned potential PET-OMat, first guess at the structure, which DFT may not use (20 atoms): 9 s on 4 vCPUs (AMD EPYC).", "The learned potential PET-OMat, screening and relaxations of candidate slabs, 3 runs (at most 96 atoms): from 40 s (1 face) to 2.3 min (9 faces) on 16 vCPUs (AMD EPYC), summing to 4.3 min.", "r²SCAN+rVV10 relaxation in a fixed cell (80 atoms, 12 k-points, spin-polarised, cell with vacuum, 6 steps): 3.8 min on 32 vCPUs (AMD EPYC).", "r²SCAN+rVV10 relaxation in a fixed cell, 3 runs (spin-polarised, cell with vacuum): from 55 s (20 atoms, 64 k-points, 4 steps) to 3.0 min (60 atoms, 16 k-points, 5 steps) on 16 vCPUs (AMD EPYC), summing to 5.6 min.", "r²SCAN+rVV10 single point, 8 runs (spin-polarised): from 44 s (20 atoms, 432 k-points) to 15 min (80 atoms, 27 k-points, cell with vacuum) on 16 vCPUs, summing to 48 min.", "Together these used 17 vCPU-hours.", "These runs were for 4 cuts of its faces together."]}}